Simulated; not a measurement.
{"formula": "TiTe3", "space_group": "Cmcm", "property": "plasma frequency and Fermi velocity", "method": {"name": "r²SCAN+rVV10", "program": "The DFT code and BoltzTraP2 26.3.1", "known_error": "In our tests on 28 metals, its plasma frequencies missed the measured ones by 13% in the median and were mostly too high, most of all in the magnets Fe and FeSn, at 1.7 and 2.6 times the measured."}, "notes": ["BoltzTraP2 interpolated the bands from 1118 irreducible k-points. The sums over the Fermi surface are at 300 K, without spin–orbit coupling. The plasma frequency is Drude's, unscreened. All electrons are taken to have one mean free path λ, which isn't calculated. Correlations that make electrons heavier are left out."], "structure": {"cell": {"a": 5.888, "b": 20.017, "c": 3.75}, "sites": [["Ti", "4c", 0, 0.1676, 0.25], ["Te", "4c", 0, 0.7264, 0.25], ["Te", "8g", 0.2367, 0.9125, 0.25]], "relaxed_in": "r²SCAN+rVV10", "starting_structure": "a calculated one from the Alexandria database"}, "values": {"plasma_frequency_eV": 3.53, "rms_fermi_velocity_1e5_m_per_s": 6.71, "resistivity_times_mean_free_path_1e-16_ohm_m2": 29.5, "lowest_plasma_frequency_eV": 0.73, "highest_plasma_frequency_eV": 5.46, "resistivity_times_mean_free_path_along_best_axis_1e-16_ohm_m2": 14.3, "resistivity_times_mean_free_path_along_worst_axis_1e-16_ohm_m2": 531}, "ground_state": {"method": "r²SCAN+rVV10", "program": "dft", "energy_above_hull_meV_per_atom": 45, "magnetic_order": "none"}, "notes_on_the_results": {"notes": ["The plasma frequency is 5.46 eV along a, 2.67 along c and 0.73 along b, with a root mean square of 3.53. On their own k-mesh, these sums have 0.29 states per eV and atom at the Fermi level.", "The resistivity times λ is 14.3 × 10⁻¹⁶ Ω m² along a, 33.6 along c and 531 along b, with a harmonic mean of 29.5."]}, "run_times": {"this_property": ["r²SCAN+rVV10 single point with band energies, 7 runs (8 atoms, 192 k-points): from 8 s (bands at 72 k-points) to 38 s (bands at 422 k-points) on 16 vCPUs, summing to 2.2 min.", "BoltzTraP2, band interpolation and Boltzmann transport, 4 runs (8 atoms, 7 bands): from 5 s (72 irreducible k-points) to 8 s (1,118 irreducible k-points) on 4 vCPUs (AMD EPYC), summing to 24 s.", "Together these used 37 vCPU-minutes."]}}